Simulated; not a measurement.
{"step": "Si–Si + H₂O → Si–OH + H–Si", "site": "a vacancy of O", "place": "0.5 Å into the Si from interface 1, the upper (001) face of Si under SiO₂", "stack": "HfO₂/SiO₂ on Si(001) (model 2)", "series": ["the step Si–Si + H₂O → Si–OH + H–Si, at the O vacancy of amorphous SiO₂ in a stack of HfO₂/SiO₂ on Si(001) (model 2), by its depth at interface 1, the upper (001) face of Si under SiO₂"], "model": "The clean cell has 289 atoms and is 10.9 × 10.9 Å in the plane. It repeats 16 Å of Si, 6 Å of amorphous SiO₂, 11 Å of amorphous HfO₂ and 6 Å of amorphous SiO₂, with no vacuum. The cell is a periodic stack of 16 Å of Si(001), at its own r²SCAN lattice in the plane, and 11 Å of amorphous HfO₂, of about 9.3 g/cm³, with 6 Å of amorphous SiO₂ between them on each side. The channel's two faces have 24 Si–O and 4 Si–H bonds, and 2 Si–Si between their own atoms. The film has just enough oxygen to close every shell. The learned potentials NEP89 and PET-MAD melted the film and cooled it over about 160 ps, with restraints that kept the faces' chosen bonds, the layers and a small dipole, and kept it from crystallising. It was chosen from several such quenches for a clean gap and a weak field in the channel, in r²SCAN. r²SCAN made and undid 48 defects in it, to let it settle, and relaxed its atoms and its period. A real interface has many local structures, and this is only one model. The disorder of so small a cell leaves a built-in field of about 0.6 V/nm in the film, in HSE06, which shifts its levels with depth.", "method": "Plane-wave PAW DFT in our DFT code, with waves that fade out about a cutoff of 510 eV and end at 561, the one k-point (¼, ¼, ¼) and 0.01 eV of Gaussian smearing. A model of springs sketched routes for this step, with its possible partners and the sides from which they meet. A learned potential followed those, and proposed 4 routes. The meta-GGA r²SCAN took a single point at each one's top, and relaxed the ends of each, with all atoms free in a fixed lattice. It ran a climbing-image nudged elastic band of five inner images on 3 of them, and the one with about the lowest top is given, with a preference for the named bonds and for low ends. The screened hybrid HSE06 then relaxed that route's ends and band again. The values in the double range-separated hybrid HISS are single points on HSE06's structures. The values in r²SCAN+rVV10 and the GGA RPBE are single points on r²SCAN's structures. The periodic images of each stage's fitted dipole are removed by this study's own model of layered dielectrics. Every functional's start, top and end were solved with a search for lower electronic states. This is one step at one site of one model, and another mechanism can be lower. The energies have no vibrations, tunnelling or temperature.", "known_errors": "Against 10 measured activation energies of H₂'s reaction with dangling bonds and of the H's loss, with zero-point terms, HSE06 was 0.35 eV off on average (16% of their size). That missed our marks, but beat predicting no change between like cases. The others' mean misses were: HISS 0.36 eV (17%), r²SCAN 0.39 eV (18%). At the Si and Ge of a channel, its barriers counted from H₂ in the gas were on average 0.33 eV too low (21%), and its energies to free an H atom 0.48 eV too high (18%). Some of the measured barriers count from H₂ dissolved in the oxide, which could move that first error by 0.1 eV (6%) either way. Those are all in Si, SiGe, SiC or SiO₂, and no other material's, passivant's or step's energy was checked. In 162 cases drawn at random, a wider search from another seed found a top over 0.1 eV lower in r²SCAN for 11, by up to 1.05 eV (65% of its barrier). In 124 cases, VASP's r²SCAN barrier on the same structures differed by 0.01 eV on average (0.9%). A site alone was relaxed once from the clean stack's structure, with no search for lower forms. ", "conventions": "The reaction energy is the end's less the start's. Each is this route's own local minimum, with the reactants or the products side by side, and their lowest form can lie well under it. Atoms keep their numbers in the clean stack, but for added ones and the site's own H, which follow those, and z runs across the layers. Each near atom is given in one periodic image, so a bond may cross the cell's edge. An IAO charge is an atom's charge in our DFT code's intrinsic atomic orbitals.", "bonds_in_HSE06": {"broken": ["Si91–Si94", "O290–H292"], "formed": ["Si91–O290", "Si94–H292"]}, "barrier_eV": {"HSE06": 1.45, "HISS": 1.53, "r²SCAN": 1.41, "r²SCAN+rVV10": 1.41, "RPBE": 1.56}, "reverse_barrier_eV": {"HSE06": 1.63, "HISS": 1.85, "r²SCAN": 1.68, "r²SCAN+rVV10": 1.64, "RPBE": 1.43}, "reaction_energy_eV": {"HSE06": -0.18, "HISS": -0.32, "r²SCAN": -0.27, "r²SCAN+rVV10": -0.24, "RPBE": 0.13}, "eV over the neutral site alone and H₂O in the gas": {"start": {"HSE06": -0.26, "HISS": -0.29, "r²SCAN": -0.46, "r²SCAN+rVV10": -0.66, "RPBE": -0.01}, "top": {"HSE06": 1.19, "HISS": 1.24, "r²SCAN": 0.95, "r²SCAN+rVV10": 0.74, "RPBE": 1.55}, "end": {"HSE06": -0.44, "HISS": -0.61, "r²SCAN": -0.73, "r²SCAN+rVV10": -0.9, "RPBE": 0.12}}, "agreement_of_the_functionals": {"spread_of_the_barrier": "0.15 eV, or 10% of HSE06's barrier", "all_give_the_reaction_energy_one_sign": false}, "paths": {"HSE06": {"distance_along_it_angstrom": [0.0, 1.93, 3.95, 5.79, 7.42, 8.24, 9.47], "uncorrected_energy_eV": [0.0, 0.3, 0.74, 1.46, -0.14, -0.1, -0.19], "lengths_angstrom": {"Si91–Si94": [2.51, 2.53, 2.57, 3.22, 3.66, 3.56, 3.61], "Si91–O290": [3.36, 3.09, 2.33, 1.86, 1.65, 1.65, 1.65], "Si94–H292": [3.99, 2.88, 2.6, 2.04, 1.48, 1.49, 1.5], "O290–H292": [0.96, 0.96, 0.96, 1.03, 2.18, 2.13, 2.29]}}, "r²SCAN": {"distance_along_it_angstrom": [0.0, 1.62, 3.67, 4.67, 5.92, 7.69, 9.71], "uncorrected_energy_eV": [0.0, 0.22, 0.68, 0.67, 0.73, 1.42, -0.28], "lengths_angstrom": {"Si91–Si94": [2.51, 2.53, 2.57, 2.57, 2.59, 3.2, 3.6], "Si91–O290": [3.32, 3.14, 2.6, 2.63, 2.35, 1.87, 1.65], "Si94–H292": [3.95, 2.99, 2.65, 2.68, 2.63, 2.04, 1.5], "O290–H292": [0.96, 0.96, 0.96, 0.96, 0.96, 1.04, 2.3]}}}, "hydrogen's_vibrations_in_r²SCAN": {"moving_atoms_with_all_others_held": ["H292"], "harmonic_modes_per_cm": {"start": [349, 1131, 3686], "top": [605, 912, 2350], "end": [586, 845, 2057]}, "note": "The top's unstable mode needs atoms that are held here, so it isn't among these, and the top's zero-point term keeps a mode too many.", "zero_point_energy_to_add_eV": {"barrier": {"H": -0.081, "D": -0.057}, "reverse_barrier": {"H": 0.023, "D": 0.017}, "reaction_energy": {"H": -0.104, "D": -0.074}}}, "rates": {"about": "Estimates as (kT/h) exp(−barrier/kT), with any zero-point term above, and with no entropy or tunnelling. They are for atoms that already lie as at that end, so the supply of a reactant isn't in them. A barrier under 0.15 eV has none, nor has a path with no top between its ends, or an end that is held or that lies over a dip. The isotope ratio is from the harmonic partition functions of the modes above. An error of 0.1 eV is a factor of 18 at 125 °C, and of 6 at 400 °C.", "forward at 125 °C": {"log10_per_second": {"HSE06": -4.4, "HISS": -5.4, "r²SCAN": -3.9, "r²SCAN+rVV10": -3.9, "RPBE": -5.8}, "spread_in_decades": 1.9, "rate_over_that_with_D_for_every_moving_H": 2.1}, "forward at 400 °C": {"log10_per_second": {"HSE06": 2.9, "HISS": 2.3, "r²SCAN": 3.2, "r²SCAN+rVV10": 3.2, "RPBE": 2.1}, "spread_in_decades": 1.1, "rate_over_that_with_D_for_every_moving_H": 1.5}, "reverse at 125 °C": {"log10_per_second": {"HSE06": -8.0, "HISS": -10.8, "r²SCAN": -8.6, "r²SCAN+rVV10": -8.1, "RPBE": -5.5}, "spread_in_decades": 5.3, "rate_over_that_with_D_for_every_moving_H": 0.8}, "reverse at 400 °C": {"log10_per_second": {"HSE06": 0.8, "HISS": -0.9, "r²SCAN": 0.4, "r²SCAN+rVV10": 0.7, "RPBE": 2.3}, "spread_in_decades": 3.2, "rate_over_that_with_D_for_every_moving_H": 0.9}}, "electrons_in_HSE06": {"gap of Si, eV": 1.13, "start": {"iao_charges": {"O290": -0.8, "H291": 0.4, "H292": 0.4, "Si94": 0.59, "Si91": 0.56}}, "top": {"iao_charges": {"O290": -0.67, "H291": 0.43, "H292": 0.33, "Si94": 0.27, "Si91": 0.84}, "localised orbitals over the valence edge of Si": [{"eV": -0.28, "spin": "both", "filling": 1.0, "largest_shares": {"Si94": 0.2, "H292": 0.12, "Si85": 0.06, "Si86": 0.05}}]}, "end": {"iao_charges": {"O290": -0.83, "H291": 0.41, "H292": -0.17, "Si94": 0.7, "Si91": 1.02}}}, "ends_in_HSE06": {"start": [{"atom": "O290", "bonds_angstrom": {"H292": 0.961, "H291": 0.962}, "bond_angles_degrees": [104.8]}, {"atom": "H291", "bonds_angstrom": {"O290": 0.962}}, {"atom": "H292", "bonds_angstrom": {"O290": 0.961}}, {"atom": "Si94", "bonds_angstrom": {"O105": 1.655, "Si86": 2.358, "Si85": 2.417, "Si91": 2.51}, "bond_angles_degrees": [102.4, 102.9, 103.4, 104.3, 120.5, 120.8]}, {"atom": "Si91", "bonds_angstrom": {"O102": 1.647, "Si81": 2.377, "Si88": 2.397, "Si94": 2.51}, "bond_angles_degrees": [100.1, 107.3, 107.6, 111.3, 113.2, 117.3]}], "end": [{"atom": "O290", "bonds_angstrom": {"H291": 0.955, "Si91": 1.648}, "bond_angles_degrees": [123.6]}, {"atom": "H291", "bonds_angstrom": {"O290": 0.955}}, {"atom": "H292", "bonds_angstrom": {"Si94": 1.497}}, {"atom": "Si94", "bonds_angstrom": {"H292": 1.497, "O105": 1.644, "Si86": 2.316, "Si85": 2.369}, "bond_angles_degrees": [93.2, 99.2, 106.2, 111.6, 112.0, 128.2]}, {"atom": "Si91", "bonds_angstrom": {"O102": 1.648, "O290": 1.648, "Si81": 2.339, "Si88": 2.385}, "bond_angles_degrees": [93.0, 97.3, 99.9, 117.5, 118.2, 120.1]}]}, "near_atoms_in_HSE06_angstrom": {"start": {"H292": [-1.91, 1.17, 1.82], "O290": [-1.14, 1.17, 1.23], "H291": [-0.44, 0.75, 1.74], "Si94": [-0.87, -1.03, -1.34], "Si91": [0.85, 0.79, -1.44], "O105": [-1.17, -1.83, 0.07], "O283": [-0.84, -1.88, 2.68], "O102": [1.58, 1.22, -0.03], "Si146": [-1.79, -2.4, 1.46], "Si88": [-0.15, 2.68, -2.51], "O245": [0.93, -0.08, 3.64], "Si81": [2.72, -0.07, -2.63], "Si85": [-2.69, -0.09, -2.64], "Si86": [0.02, -2.68, -2.77], "O221": [1.42, 3.42, 1.27], "Si216": [2.47, 2.41, 0.57], "Si259": [0.15, -1.5, 3.92], "O229": [-3.33, -1.83, 1.54], "O243": [3.5, 1.67, 1.58], "H106": [-4.28, 1.31, -0.19], "Si80": [-1.44, 1.37, -4.01], "O152": [0.47, 2.71, 3.64], "Si73": [1.45, -1.41, -4.11], "Si89": [1.16, -4.28, -1.49], "Si201": [0.84, 3.99, 2.65], "O107": [-1.94, 4.42, 0.24], "O220": [-2.72, 1.88, 3.83], "Si70": [0.0, 0.01, -5.35], "Hf231": [-1.23, 2.81, 4.75], "Si75": [1.24, 3.97, -4.02], "Si76": [3.98, 1.33, -4.09], "Si78": [-1.45, -4.05, -4.02], "Si218": [-4.09, 1.21, 4.36]}, "top, those over 0.1 Å from the start": {"H292": [0.0, 0.0, 0.0], "O290": [0.66, 0.72, 0.32], "H291": [1.25, 0.44, 1.04], "Si94": [-1.06, -1.11, -1.34], "Si91": [1.19, 1.19, -1.4], "O105": [-1.46, -2.04, 0.02], "O102": [2.41, 2.16, -0.84], "Si146": [-1.88, -2.45, 1.51], "O245": [1.01, -0.14, 3.6], "Si216": [2.76, 2.9, 0.52], "O229": [-3.39, -1.82, 1.73], "O243": [3.52, 1.81, 1.49], "Si76": [3.95, 1.38, -4.01]}, "end, those over 0.1 Å from the start": {"H292": [-0.28, -0.17, -1.46], "O290": [0.93, 0.78, 0.24], "H291": [0.35, 0.05, 0.44], "Si94": [-1.25, -1.31, -1.49], "Si91": [1.28, 1.26, -1.3], "O105": [-1.36, -1.86, 0.06], "O102": [2.49, 2.31, -0.92], "O245": [1.02, -0.15, 3.66], "Si85": [-2.86, -0.09, -2.72], "Si86": [-0.06, -2.77, -2.83], "Si216": [2.8, 2.92, 0.53], "O229": [-3.37, -1.8, 1.68], "O243": [3.59, 1.84, 1.46], "Si78": [-1.46, -4.08, -4.14]}}, "other_routes_in_r²SCAN": ["Its top lies 0.21 eV over the given one's.", "Its top lies 0.01 eV over the given one's."], "run_times": ["r²SCAN relaxation in our DFT code (289 atoms): 183 s on 16 vCPUs (AMD EPYC).", "r²SCAN single point with a search for lower states in our DFT code, 5 runs (288 to 291 atoms): 187 to 434 s each on 32 vCPUs (AMD EPYC, Intel Xeon).", "sketches of the reaction's routes from a model of springs: 7 s on 2 vCPUs (AMD EPYC).", "searches for saddles and their ends with a learned potential, and not DFT (291 atoms): 108 s on one shared H100.", "r²SCAN single point in our DFT code, 4 runs (291 atoms): 106 to 252 s each on 16 vCPUs (Intel Xeon).", "r²SCAN relaxation of a reaction's end in our DFT code, 9 runs (288 to 291 atoms): 308 to 689 s each on 16 vCPUs (AMD EPYC, Intel Xeon, Intel Xeon 6975P-C).", "r²SCAN elastic band in our DFT code, 3 runs (291 atoms): 1,337 to 1,750 s each on 32 vCPUs (AMD EPYC, Intel Xeon).", "HSE06 relaxation in our DFT code (289 atoms): 627 s on 32 vCPUs (AMD EPYC).", "HSE06 single point with a search for lower states in our DFT code (289 atoms): 73 s on one H200.", "HSE06 relaxation of a reaction's end in our DFT code, 3 runs (288 to 291 atoms): 585 to 939 s each on 32 vCPUs (AMD EPYC, Intel Xeon).", "HSE06 elastic band in our DFT code (291 atoms): 259 s on one H100.", "HSE06 single point with a search for lower states in our DFT code, 4 runs (288 to 291 atoms): 75 to 76 s each on one H100.", "HISS single point with a search for lower states in our DFT code, 4 runs (288 to 291 atoms): 95 to 97 s each on one H100.", "HISS single point with a search for lower states in our DFT code (289 atoms): 122 s on one H200.", "RPBE single point with a search for lower states in our DFT code, 5 runs (288 to 291 atoms): 109 to 369 s each on 32 vCPUs (AMD EPYC, Intel Xeon).", "r²SCAN+rVV10 single point with a search for lower states in our DFT code, 5 runs (288 to 291 atoms): 144 to 411 s each on 32 vCPUs (AMD EPYC, Intel Xeon).", "r²SCAN displacements of hydrogen in our DFT code, 3 runs (291 atoms): 290 to 600 s each on 16 vCPUs (AMD EPYC, Intel Xeon)."]}